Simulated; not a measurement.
{"formula": "Ni5Si3", "space_group": "C2/c", "property": "electric field gradients and quadrupole couplings", "method": {"name": "r²SCAN", "program": "our DFT code", "known_error": "In our tests on 74 crystals, 83 quadrupole couplings of various elements lay typically 10% from the measured ones, and within 25% four times in five, though small ones can be far off."}, "notes": ["The gradients are for atoms at rest. Vzz is the tensor's principal value of largest size. A coupling is the size of eQVzz/h, for the isotope's tabulated quadrupole moment Q (Stone, IAEA, INDC(NDS)-0833, 2021). A site's number counts its element's sites in the structure's order."], "caution": "Some of these results are doubtful; see the notes after them.", "structure": {"cell": {"a": 10.45, "b": 6.497, "c": 6.119, "beta": 120.62}, "sites": [["Ni", "4c", 0.25, 0.25, 0], ["Ni", "8f", 0.069, 0.2493, 0.1374], ["Ni", "8f", 0.1806, 0.4088, 0.5816], ["Si", "4e", 0, 0.5968, 0.25], ["Si", "8f", 0.1464, 0.0631, 0.5546]], "relaxed_in": "r²SCAN", "starting_structure": "a guess, made by putting other elements into another crystal's structure, and relaxing or resizing it with learned potentials"}, "values": {"sites": {"Ni1": {"Vzz_1e21_V_per_m2": -2.58, "asymmetry": 0.71, "Vzz_axis": "at 71° to its shortest bond (to Si)", "isotope": "61Ni", "quadrupole_coupling_size_MHz": 10.1, "highest_NQR_line_MHz": 5.46}, "Ni2": {"Vzz_1e21_V_per_m2": -2.53, "asymmetry": 0.57, "Vzz_axis": "at 51° to its shortest bond (to Si)", "isotope": "61Ni", "quadrupole_coupling_size_MHz": 9.89, "highest_NQR_line_MHz": 5.21}, "Ni3": {"Vzz_1e21_V_per_m2": 1.26, "asymmetry": 0.6, "Vzz_axis": "towards a neighbouring Si", "isotope": "61Ni", "quadrupole_coupling_size_MHz": 4.94, "highest_NQR_line_MHz": 2.62}, "Si1": {"Vzz_1e21_V_per_m2": -4.12, "asymmetry": 0.27}, "Si2": {"Vzz_1e21_V_per_m2": -4.79, "asymmetry": 0.48}}}, "ground_state": {"method": "r²SCAN", "program": "our DFT code", "energy_above_hull_meV_per_atom": 27, "magnetic_order": "none"}, "notes_on_the_results": {"notes": ["By Löwdin's projections, Ni1's d orbitals hold 8.90 electrons, and dxy + dx²−y² − (dxz + dyz)/2 − dz² is +0.01, with z along the axis of Vzz; Ni2's d orbitals hold 8.89 electrons, and dxy + dx²−y² − (dxz + dyz)/2 − dz² is +0.02, with z along the axis of Vzz; Ni3's d orbitals hold 8.91 electrons, and dxy + dx²−y² − (dxz + dyz)/2 − dz² is −0.01, with z along the axis of Vzz. These counts move charge from anions to cations, so they compare only between sites with like neighbours, and to about 0.03 electron. A positive imbalance makes Vzz more positive, but uneven p orbitals, which aren't counted, often outweigh it.", "The gradient at Ni1, Ni2 and Ni3 is less sure than the known error says. In our repeats of gradients over 0.3 × 10²¹ V/m² that passed our other checks, our DFT code's and VASP's sizes differed by over a quarter at 17 of 48 sites of Ni and 12 of 44 of Ir, against 4% of all others.", "At Si1 and Si2, a coarser mesh of k-points may change the gradient by up to a quarter, or by 0.04 × 10²¹ V/m² where it is small.", "The remaining notes are on the crystal's structure and ground state.", "Learned potentials relaxed some other structures of this formula and put them higher, and DFT didn't calculate them, so one may still be lower."]}, "run_times": {"this_property": ["Our DFT code, r²SCAN single point with electric field gradients, 2 runs (16 atoms): 19 s (8×8×8 k-mesh) and 39 s (1,100 k-points) on 16 vCPUs (AMD EPYC).", "Our DFT code, r²SCAN single point (16 atoms, 8×8×8 k-mesh): 31 s on 16 vCPUs (AMD EPYC).", "Together these used 24 vCPU-minutes."]}}